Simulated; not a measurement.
{"series": "the step X–H + H in a bond of the channel → bare X + H₂, in a cell of charge +1 (X is the site's own atom), at the dangling bonds in a stack of SiO₂ on Ge(001)", "what_changes": "the site", "about": "These values are gathered from the members' own records, and the series may have further members that aren't given here. A pair of members is compared in the methods that have both. The methods disagree on it if two put it in opposite orders, each by more than any stated margin, and it's otherwise too close to tell if one is within that margin. Signs are counted likewise. A percentage is null where the mean size is within the margin. Agreement between methods doesn't show that they're right.", "quantities": [{"quantity": "the barrier from the start, in eV", "methods_and_checks": ["Plane-wave PAW DFT, with waves that fade out about a cutoff of 510 eV and end at 561, the one k-point (¼, ¼, ¼) and 0.01 eV of Gaussian smearing. A learned potential proposed each route, and r²SCAN and HSE06 each relaxed its ends and its elastic band, unless a member's note says otherwise. The other hybrids are single points on HSE06's path, and the other functionals on r²SCAN's. Each member has its own lowest route, so the partner atoms can differ, as well as what the series changes. A route has a start and an end. Each is this route's own local minimum, with the reactants or the products side by side, and their lowest form can lie well under it. A site alone was relaxed once from the clean stack's structure, with no search for lower forms. Against 10 measured activation energies of H₂'s reaction with dangling bonds and of the H's loss, with zero-point terms, HSE06 was 0.35 eV off on average (16% of their size). That missed our marks, but beat predicting no change between like cases. The others' mean misses were: HISS 0.36 eV (17%), r²SCAN 0.39 eV (18%). At the Si and Ge of a channel, its barriers counted from H₂ in the gas were on average 0.33 eV too low (21%), and its energies to free an H atom 0.48 eV too high (18%). Some of the measured barriers count from H₂ dissolved in the oxide, which could move that first error by 0.1 eV (6%) either way. Those are all in Si, SiGe, SiC or SiO₂, and no other material's, passivant's or step's energy was checked. "], "members": [{"member": "a dangling bond on Ge, backed by three Ge, at H97, 0.7 Å into the Ge from interface 1, Ge(001) under SiO₂", "HSE06": 0.87, "HISS": 0.99, "r²SCAN": 0.88}, {"member": "a dangling bond on Ge, backed by three Ge, at H99, 1.1 Å into the Ge from interface 2, Ge(001) under SiO₂", "HSE06": 0.93, "HISS": 1.05, "r²SCAN": 0.93}, {"member": "a dangling bond on Ge, backed by two Ge and one O, at H98, 0.6 Å into the Ge from interface 1, Ge(001) under SiO₂", "note": "In HSE06 and r²SCAN the program warned that an end may lie above its minimum, which would make the barrier from it too low. In HSE06 the path from the end has to climb at least 0.70 eV out of a well past the top, which is more than its barrier. So no rate is given that way. In HSE06 the path passes a well of at least 0.70 eV, so it is more than one step, and only one of its tops was climbed. In r²SCAN the path dips at least 0.15 eV under its end on that side of the top, so the barrier from that dip is higher. An H lies between its bonds at only one of HSE06's and r²SCAN's tops. So r²SCAN's zero-point terms may not suit the hybrids' barriers, and neither the hybrids' rates nor an isotope ratio is given.", "r²SCAN": 0.68}, {"member": "a dangling bond on Si, backed by two O and one Ge, at H101, 1.1 Å into the amorphous SiO₂ from interface 2, Ge(001) under SiO₂", "note": "In HSE06 and r²SCAN the step between the relaxed ends differs from its name, as Si100–O184 also forms. In HSE06 the path passes a well of at least 0.60 eV, so it is more than one step, and only one of its tops was climbed. In r²SCAN the path passes a well of at least 0.24 eV, so it is more than one step, and only one of its tops was climbed.", "HSE06": 1.91, "HISS": 2.19, "r²SCAN": 1.8}], "agreement": {"margin": 0.05, "all methods": {"on_each_member's_sign": {"agree": 3, "disagree": 0}, "on_each_pair's_order": {"agree": 2, "disagree": 0, "too_close_to_tell": 1}}, "HSE06 against r²SCAN": {"on_each_member's_sign": {"agree": 3, "disagree": 0}, "on_each_pair's_order": {"agree": 2, "disagree": 0, "too_close_to_tell": 1}, "mean_difference": 0.0333, "mean_absolute_difference_as_percent_of_the_mean_size": 3.3, "mean_absolute_difference_in_changes_between_members_as_percent_of_their_mean_size": 13.0}, "HISS against r²SCAN": {"on_each_member's_sign": {"agree": 3, "disagree": 0}, "on_each_pair's_order": {"agree": 2, "disagree": 0, "too_close_to_tell": 1}, "mean_difference": 0.207, "mean_absolute_difference_as_percent_of_the_mean_size": 17.2, "mean_absolute_difference_in_changes_between_members_as_percent_of_their_mean_size": 30.4}}}, {"quantity": "the reverse barrier, in eV", "methods_and_checks": ["Plane-wave PAW DFT, with waves that fade out about a cutoff of 510 eV and end at 561, the one k-point (¼, ¼, ¼) and 0.01 eV of Gaussian smearing. A learned potential proposed each route, and r²SCAN and HSE06 each relaxed its ends and its elastic band, unless a member's note says otherwise. The other hybrids are single points on HSE06's path, and the other functionals on r²SCAN's. Each member has its own lowest route, so the partner atoms can differ, as well as what the series changes. A route has a start and an end. Each is this route's own local minimum, with the reactants or the products side by side, and their lowest form can lie well under it. A site alone was relaxed once from the clean stack's structure, with no search for lower forms. Against 10 measured activation energies of H₂'s reaction with dangling bonds and of the H's loss, with zero-point terms, HSE06 was 0.35 eV off on average (16% of their size). That missed our marks, but beat predicting no change between like cases. The others' mean misses were: HISS 0.36 eV (17%), r²SCAN 0.39 eV (18%). At the Si and Ge of a channel, its barriers counted from H₂ in the gas were on average 0.33 eV too low (21%), and its energies to free an H atom 0.48 eV too high (18%). Some of the measured barriers count from H₂ dissolved in the oxide, which could move that first error by 0.1 eV (6%) either way. Those are all in Si, SiGe, SiC or SiO₂, and no other material's, passivant's or step's energy was checked. "], "members": [{"member": "a dangling bond on Ge, backed by three Ge, at H97, 0.7 Å into the Ge from interface 1, Ge(001) under SiO₂", "HSE06": 0.75, "HISS": 0.84, "r²SCAN": 0.7}, {"member": "a dangling bond on Si, backed by two O and one Ge, at H101, 1.1 Å into the amorphous SiO₂ from interface 2, Ge(001) under SiO₂", "note": "In HSE06 and r²SCAN the step between the relaxed ends differs from its name, as Si100–O184 also forms. In HSE06 the path passes a well of at least 0.60 eV, so it is more than one step, and only one of its tops was climbed. In r²SCAN the path passes a well of at least 0.24 eV, so it is more than one step, and only one of its tops was climbed.", "HSE06": 2.33, "HISS": 2.5, "r²SCAN": 2.25}], "agreement": {"margin": 0.05, "all methods": {"on_each_member's_sign": {"agree": 2, "disagree": 0}, "on_each_pair's_order": {"agree": 1, "disagree": 0}}, "HISS against HSE06": {"on_each_member's_sign": {"agree": 2, "disagree": 0}, "on_each_pair's_order": {"agree": 1, "disagree": 0}, "mean_difference": 0.13, "mean_absolute_difference_as_percent_of_the_mean_size": 8.4, "mean_absolute_difference_in_changes_between_members_as_percent_of_their_mean_size": 5.1}, "r²SCAN against HSE06": {"on_each_member's_sign": {"agree": 2, "disagree": 0}, "on_each_pair's_order": {"agree": 1, "disagree": 0}, "mean_difference": -0.065, "mean_absolute_difference_as_percent_of_the_mean_size": 4.2, "mean_absolute_difference_in_changes_between_members_as_percent_of_their_mean_size": 1.9}}}, {"quantity": "the reaction energy, in eV", "methods_and_checks": ["Plane-wave PAW DFT, with waves that fade out about a cutoff of 510 eV and end at 561, the one k-point (¼, ¼, ¼) and 0.01 eV of Gaussian smearing. A learned potential proposed each route, and r²SCAN and HSE06 each relaxed its ends and its elastic band, unless a member's note says otherwise. The other hybrids are single points on HSE06's path, and the other functionals on r²SCAN's. Each member has its own lowest route, so the partner atoms can differ, as well as what the series changes. A route has a start and an end. Each is this route's own local minimum, with the reactants or the products side by side, and their lowest form can lie well under it. A site alone was relaxed once from the clean stack's structure, with no search for lower forms. Against 10 measured activation energies of H₂'s reaction with dangling bonds and of the H's loss, with zero-point terms, HSE06 was 0.35 eV off on average (16% of their size). That missed our marks, but beat predicting no change between like cases. The others' mean misses were: HISS 0.36 eV (17%), r²SCAN 0.39 eV (18%). At the Si and Ge of a channel, its barriers counted from H₂ in the gas were on average 0.33 eV too low (21%), and its energies to free an H atom 0.48 eV too high (18%). Some of the measured barriers count from H₂ dissolved in the oxide, which could move that first error by 0.1 eV (6%) either way. Those are all in Si, SiGe, SiC or SiO₂, and no other material's, passivant's or step's energy was checked. "], "members": [{"member": "a dangling bond on Ge, backed by three Ge, at H97, 0.7 Å into the Ge from interface 1, Ge(001) under SiO₂", "HSE06": 0.12, "HISS": 0.15, "r²SCAN": 0.18}, {"member": "a dangling bond on Si, backed by two O and one Ge, at H101, 1.1 Å into the amorphous SiO₂ from interface 2, Ge(001) under SiO₂", "note": "In HSE06 and r²SCAN the step between the relaxed ends differs from its name, as Si100–O184 also forms. In HSE06 the path passes a well of at least 0.60 eV, so it is more than one step, and only one of its tops was climbed. In r²SCAN the path passes a well of at least 0.24 eV, so it is more than one step, and only one of its tops was climbed.", "HSE06": -0.42, "HISS": -0.31, "r²SCAN": -0.45}], "agreement": {"margin": 0.05, "all methods": {"on_each_member's_sign": {"agree": 2, "disagree": 0}, "on_each_pair's_order": {"agree": 1, "disagree": 0}}, "HISS against HSE06": {"on_each_member's_sign": {"agree": 2, "disagree": 0}, "on_each_pair's_order": {"agree": 1, "disagree": 0}, "mean_difference": 0.07, "mean_absolute_difference_as_percent_of_the_mean_size": 25.9, "mean_absolute_difference_in_changes_between_members_as_percent_of_their_mean_size": 14.8}, "r²SCAN against HSE06": {"on_each_member's_sign": {"agree": 2, "disagree": 0}, "on_each_pair's_order": {"agree": 1, "disagree": 0}, "mean_difference": 0.015, "mean_absolute_difference_as_percent_of_the_mean_size": 16.7, "mean_absolute_difference_in_changes_between_members_as_percent_of_their_mean_size": 16.7}}}]}